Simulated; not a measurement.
{"formula": "CsK2Sc(PO4)2", "space_group": "P-3m1", "property": "effective masses", "method": {"name": "r²SCAN without spin–orbit coupling or phonons, as the bare bands' conductivity masses, averaged over each edge's carriers at 300 K", "program": "The DFT code and BoltzTraP2 26.3.1", "known_error": "We have no test on bands as narrow as its holes', whose masses depend strongly on the functional, and whose real carriers often hop as small polarons, while in our tests the electrons' masses of 12 semiconductors were 8% off HSE06's."}, "notes": ["A carrier's mass is the harmonic mean over directions.", "The distance to the next band is the least at one k-point, among the states within 0.1 eV of the edge.", "The remaining notes are on the crystal's structure and ground state.", "The gap in r²SCAN is typically 20 to 30% too narrow, by our tests."], "structure": {"cell": {"a": 5.507, "c": 7.863}, "sites": [["Cs", "1a", 0, 0, 0], ["K", "2d", "1/3", "2/3", 0.2563], ["Sc", "1b", 0, 0, 0.5], ["P", "2d", "1/3", "2/3", 0.7201], ["O", "2d", "1/3", "2/3", 0.9125], ["O", "6i", 0.1807, 0.8193, 0.6519]], "relaxed_in": "r²SCAN", "starting_structure": "a measured one from the Crystallography Open Database"}, "values": {"electron_mass_mₑ": 1.7, "electron_masses_by_direction_mₑ": {"in the ab plane": 1.3, "along c": 4.6}, "electron_density_of_states_mass_mₑ": 1.7, "effective_density_of_conduction_states_at_300_K_per_cm3": 5.4e+19, "conduction_bottom_at": "Γ", "distance_to_the_next_conduction_band_eV": 0.2, "hole_mass_mₑ": 3.9, "hole_masses_by_direction_mₑ": {"in the ab plane": 4.9, "along c": 2.8}, "hole_density_of_states_mass_mₑ": 8.7, "effective_density_of_valence_states_at_300_K_per_cm3": 6.5e+20, "valence_top_at": "A", "distance_to_the_next_valence_band_eV": 0.0}, "ground_state": {"method": "r²SCAN", "program": "dft", "energy_above_hull_meV_per_atom": 0, "magnetic_order": "none"}, "notes_on_the_results": {"notes": ["Two bands meet at the valence top."]}, "run_times": {"this_property": ["r²SCAN single point with band energies (14 atoms, 48 k-points, bands at 38 k-points): 13 s on 4 vCPUs (AMD EPYC).", "r²SCAN single point with band energies, 4 runs (14 atoms, 48 k-points): from 7 s (bands at 252 k-points) to 13 s (bands at 320 k-points) on 16 vCPUs (AMD EPYC), summing to 42 s.", "BoltzTraP2, band interpolation and Boltzmann transport (14 atoms, 8 bands, 483 irreducible k-points): 6 s on 4 vCPUs (Intel Xeon).", "Together these used 12 vCPU-minutes."]}}